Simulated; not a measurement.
{"formula": "LaIr2Sb2", "space_group": "P4/nmm", "property": "electric field gradients and quadrupole couplings", "method": {"name": "r²SCAN", "program": "dft", "known_error": "These runs use the DFT code's usual PAW data, as the ground state did."}, "notes": ["The gradients are for atoms at rest. Vzz is the tensor's principal value of largest size. A coupling is the size of eQVzz/h, for the isotope's tabulated quadrupole moment Q (Stone, IAEA, INDC(NDS)-0833, 2021). A site's number counts its element's sites in the structure's order.", "Spin–orbit coupling is left out, which can move the gradients at and beside Ir and Sb. In our tests it moved some heavy elements' by next to nothing, and Bi's in Bi₂Se₃ by over half.", "The gradients are those of the magnetic state, whose order, uneven filling of the orbitals or slight distortion can give a site a gradient or an asymmetry that the structure's symmetry forbids. Where it makes a site's atoms differ, the largest is given. An NQR line leaves out the hyperfine field of that order, which would split it.", "The remaining notes are on the crystal's structure and ground state.", "The magnetic orders were compared without spin–orbit coupling, which is strong on Ir, and can change which is lowest.", "r²SCAN can give a metal moments that are too large, or that the real one lacks, and can choose the wrong order."], "caution": "Some of these results are doubtful; see the notes after them.", "values": {"sites": {"La": {"Vzz_1e21_V_per_m2": 2.0, "asymmetry": 0.0, "isotope": "139La", "quadrupole_coupling_size_MHz": 9.94, "highest_NQR_line_MHz": 2.13}, "Ir1": {"Vzz_1e21_V_per_m2": -15.1, "asymmetry": 0.0, "Vzz_axis": "along c", "isotope": "191Ir", "quadrupole_coupling_size_MHz": 297, "highest_NQR_line_MHz": 149}, "Ir2": {"Vzz_1e21_V_per_m2": -4.89, "asymmetry": 0.0, "Vzz_axis": "along c (towards a neighbouring Sb)", "isotope": "191Ir", "quadrupole_coupling_size_MHz": 96.6, "highest_NQR_line_MHz": 48.3}, "Sb1": {"Vzz_1e21_V_per_m2": -11.0, "asymmetry": 0.0, "isotope": "121Sb", "quadrupole_coupling_size_MHz": 145, "highest_NQR_line_MHz": 43.4}, "Sb2": {"Vzz_1e21_V_per_m2": -3.98, "asymmetry": 0.0, "isotope": "121Sb", "quadrupole_coupling_size_MHz": 52.2, "highest_NQR_line_MHz": 15.7}}}, "structure": {"origin_choice": 2, "cell": {"a": 4.577, "c": 10.459}, "sites": [["La", "2c", 0.25, 0.25, 0.2467], ["Ir", "2a", 0.75, 0.25, 0], ["Ir", "2c", 0.25, 0.25, 0.6207], ["Sb", "2b", 0.75, 0.25, 0.5], ["Sb", "2c", 0.25, 0.25, 0.8684]], "relaxed_in": "r²SCAN", "starting_structure": "a calculated one, made by putting other elements into a structure from the Materials Project or the Crystallography Open Database and relaxing it with the learned potential PET-OMat"}, "ground_state": {"method": "r²SCAN", "program": "dft", "energy_above_hull_meV_per_atom": 21, "magnetic_order": "ferromagnetic", "kind_of_order_is_decided_in_this_method": false}, "notes_on_the_results": {"notes": ["By Löwdin's projections in the DFT code, Ir1's d orbitals hold 8.21 electrons, and dxy + dx²−y² − (dxz + dyz)/2 − dz² is −0.14, with z along the axis of Vzz; Ir2's d orbitals hold 8.25 electrons, and dxy + dx²−y² − (dxz + dyz)/2 − dz² is −0.12, with z along the axis of Vzz. These counts move charge from anions to cations, so they compare only between sites with like neighbours, and to about 0.03 electron. A positive imbalance makes Vzz more positive, but uneven p orbitals, which aren't counted, often outweigh it.", "The gradient at Ir1 and Ir2 is less sure than the known error says.", "At La, Sb1 and Sb2, a coarser mesh of k-points may change the gradient by up to a quarter, or by 0.04 × 10²¹ V/m² where it is small.", "The remaining notes are on the crystal's structure and ground state.", "The magnetic order is undecided, since the lowest states are too close to rank with confidence."]}, "run_times": {"this_property": ["r²SCAN single point with electric field gradients (10 atoms, 1,800 k-points, spin-polarised): 2.9 min on 16 vCPUs (Intel Xeon).", "r²SCAN single point with electric field gradients on a coarser k-mesh as a check (10 atoms, 800 k-points, spin-polarised): 5.1 min on 4 vCPUs (Intel Xeon).", "r²SCAN single point (10 atoms, 512 k-points, spin-polarised): 29 s on 16 vCPUs (AMD EPYC).", "Together these used 74 vCPU-minutes."]}}